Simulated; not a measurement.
{"formula": "Ti3VS4", "space_group": "P2/m", "property": "orbital make-up of the electronic states", "method": {"name": "r²SCAN, with Löwdin's projections of the states", "program": "our DFT code", "known_error": "In our tests on 61 crystals, our DFT code and VASP agreed within 0.05 eV on a centre and 1 point on a share nine times in ten, but another choice of orbitals often changes a share by 10 to 60% of itself, and typically moves a centre by 0.1 eV, or by 0.3 for an early metal's d and 0.7 for a metal's p."}, "notes": ["Our DFT code projects the states on free atoms' orbitals, made orthogonal by Löwdin's method, and our own script averages over energy, so counts and shares are approximate.", "A shell's centre is the mean energy of the middle 80% of its filled states, over all its element's atoms, and its marks are the means around their 10% and 90% points. Its count includes its share of the bonds, so a formally empty shell has one too.", "Energies are from the Fermi level, and states are counted down to −17 eV. A shell may have gaps between its marks, so its centre is a mean and needn't be a level. Weight in a distant band can pull a mark far out, and the centre too.", "Densities of states are of both spins, and are converged to about 5%, except beside narrow peaks and in dips. Those at the Fermi level are averaged over about 0.1 eV, so beside a steep edge they take in its tail.", "The rest of the states lies in shells that aren't named, such as most elements' outer s, or in no orbital, as between the atoms. Most metals' empty p shells aren't projected on, so their neighbours' counts and shares take in part of that weight.", "The remaining notes are on the crystal's structure and ground state.", "Without a U, r²SCAN can turn an insulating sulfide or selenide with moments into a metal, as r²SCAN did GaV₄S₈ in our tests, though most such metals had no gap in HSE06 either.", "r²SCAN can give a metal moments that are too large, or that the real one lacks, and can choose the wrong order."], "caution": "The crystal's structure or ground state is in some doubt; see the notes after the results.", "structure": {"cell": {"a": 5.767, "b": 3.404, "c": 6.233, "beta": 89.96}, "sites": [["Ti", "1a", 0, 0, 0], ["Ti", "1c", 0, 0, 0.5], ["Ti", "1e", 0.5, 0.5, 0], ["V", "1h", 0.5, 0.5, 0.5], ["S", "2m", 0.3364, 0, 0.7478], ["S", "2n", 0.1665, 0.5, 0.2511]], "relaxed_in": "r²SCAN", "starting_structure": "a calculated one from the Alexandria database"}, "values": {"filled_shells": {"Ti 3d": {"electrons_per_atom": 3.0, "centre_eV": -2.5, "lower_mark_eV": -7.7, "upper_mark_eV": -0.2}, "V 3d": {"electrons_per_atom": 3.9, "centre_eV": -2.16, "lower_mark_eV": -6.1, "upper_mark_eV": -0.4}, "S 3p": {"electrons_per_atom": 4.7, "centre_eV": -5.42, "lower_mark_eV": -7.1, "upper_mark_eV": -3.8}}, "states_at_the_fermi_level_per_eV_per_atom": 0.57, "mean_states_per_eV_per_atom_in_ranges_from_the_fermi_level": {"−1.5 to 0 eV": 0.63, "−0.3 to 0 eV": 0.7, "0 to 0.3 eV": 0.47, "0 to 1.5 eV": 0.73}, "shares_at_the_fermi_level_percent": {"Ti 3d": 76, "V 3d": 14, "S 3p": 6, "the rest": 5}, "states_at_the_fermi_level_per_eV_per_atom_of_its_element": {"Ti 3d": 1.15, "V 3d": 0.62, "S 3p": 0.065}}, "ground_state": {"method": "r²SCAN", "program": "our DFT code", "energy_above_hull_meV_per_atom": 87, "magnetic_order": "ferrimagnetic", "kind_of_order_is_decided_in_this_method": false}, "notes_on_the_results": {"notes": ["Within 1.5 eV of the Fermi level the density of states, per eV and atom and averaged over about 0.1 eV, is highest (1.23) at the upper end of that range. Within 1.5 eV of the Fermi level it is lowest (0.40) at the lower end of that range.", "The remaining notes are on the crystal's structure and ground state.", "The magnetic order is undecided, since the lowest states are too close to rank with confidence."]}, "run_times": {"this_property": ["Our DFT code, r²SCAN single point with density of states (8 atoms, 360 k-points, 2,508-point k-mesh for the density of states, spin-polarised): 57 s on 16 vCPUs (AMD EPYC)."]}}